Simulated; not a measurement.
{"formula": "PrScO3", "space_group": "Pnma", "property": "relaxed structure and ground state", "method": {"name": "vdW-DF-cx", "program": "VASP 6.6.1", "in_general": "The crystal is relaxed with density functional theory in VASP, a plane-wave PAW code, using vdW-DF-cx, a nonlocal van der Waals functional, with spin. DFT starts from a learned potential's guess (PET-MAD or PET-OMat) where that lies near the starting structure, and from the starting structure too where the guess goes far. A few collinear magnetic orders are tried wherever a moment survives, and the relaxation keeps the starting symmetry unless such an order lowers it. All this is at 0 K, for perfectly ordered crystals, without zero-point energy, spin–orbit coupling or a Hubbard U. VASP gives the energies, forces and stresses, and our own optimiser moves the atoms and the cell, with the stress corrected for the finite cutoff.", "caveats": ["Holding 4f in the core can leave false steps in formation energy against La and Lu, which keep it in the valence. We haven't measured them in vdW-DF-cx. A frozen 4f shell overstates the lanthanides' contraction. In our r²SCAN tests against measured cells, insulators' volumes were typically 2% too large with Pr or Nd and 1 to 2% too small with Dy to Tm, against 0.5% too large with Y, La or Lu.", "Our PAW files hold the 4f electrons of Pr in the core, as those of a trivalent ion, so its 4f moments and levels are left out unless a method treats that shell by name."]}, "notes": ["Pr is calculated as trivalent, with its 4f electrons held in the core, so their moment and levels are left out.", "Holding 4f in the core can leave false steps in formation energy against La and Lu, which keep it in the valence. We haven't measured them in vdW-DF-cx. A frozen 4f shell overstates the lanthanides' contraction. In our r²SCAN tests against measured cells, insulators' volumes were typically 2% too large with Pr or Nd and 1 to 2% too small with Dy to Tm, against 0.5% too large with Y, La or Lu."], "values": {"volume_Å3_per_atom": 12.98, "density_g_per_cm3": 5.98, "formation_energy_eV_per_atom": -3.632, "band_gap_eV": 4.34, "least_direct_gap_eV": 4.34, "magnetic_order_without_4f_moments": "none"}, "structure": {"cell": {"a": 5.791, "b": 8.014, "c": 5.593}, "sites": [["Pr", "4c", 0.0544, 0.25, 0.4854], ["Sc", "4a", 0, 0, 0], ["O", "4c", 0.464, 0.25, 0.6035], ["O", "8d", 0.2018, 0.555, 0.7009]], "relaxed_in": "vdW-DF-cx", "starting_structure": "a measured one from the Crystallography Open Database", "before_relaxation": {"space_group": "Pnma", "cell": {"a": 5.78, "b": 8.025, "c": 5.608}, "sites": [["Pr", "4c", 0.0507, 0.25, 0.4879], ["Sc", "4a", 0, 0, 0], ["O", "4c", 0.4605, 0.25, 0.6052], ["O", "8d", 0.1992, 0.5555, 0.6977]]}}, "measured": ["Measured at 298 K: a = 5.780 Å, b = 8.025 Å and c = 5.608 Å (Gesing et al., Zeitschrift für Kristallographie - New Crystal Structures 224, 365, 2009; COD 8103032). The relaxed volume is 0.2% smaller. In the measured cell, the relaxed fractional coordinates put every atom within 0.03 Å of its measured place."], "notes_on_the_results": {"notes": ["Relaxed PrScO₃: space group Pnma, 20 atoms in the primitive cell, 12.98 Å³ per atom, 5.98 g/cm³", "Neighbours: Pr has 8 O at 2.36 to 2.86 Å [1 more O at 3.34 Å]. Sc has 6 O (2 at 2.09, 2 at 2.10 and 2 at 2.11 Å) [ScO₆ octahedron]. O1 has 2 Sc at 2.10 Å (146° apart) and 2 Pr at 2.36 and 2.46 Å. O2 has 2 Sc at 2.09 and 2.11 Å (147° apart) and 3 Pr (1 at 2.39, 1 at 2.64 and 1 at 2.86 Å). The shortest Pr–Sc distance is 3.27 Å and Pr–Pr 3.91 Å.", "Formation energy: −3.632 eV per atom, from double hcp Pr (space group P6_3/mmc), hcp Sc (space group P6_3/mmc) and O₂ molecules.", "Magnetism: no moments survive from a start with parallel spins. Pr's 4f moment is left out, since its 4f electrons are held in the core.", "Band gap (vdW-DF-cx): 4.34 eV, direct, at Γ."]}, "run_times": {"this_calculation": ["VASP, vdW-DF-cx single point, 2 runs (20 atoms): 92 s (24 k-points, spin-polarised, light settings) and 2.0 min (90 k-points) on 32 vCPUs (AMD EPYC).", "The learned potential PET-OMat, finite-difference Hessian to precondition DFT's relaxation (20 atoms): 12 s on 4 vCPUs (AMD EPYC).", "VASP, vdW-DF-cx relaxation (20 atoms, 24 k-points, 3 steps): 2.9 min on 32 vCPUs (AMD EPYC).", "VASP, vdW-DF-cx single point with band energies (20 atoms, 36 k-points, bands at 76 k-points): 7.4 min on 32 vCPUs (Intel Xeon).", "Together these used 7.4 vCPU-hours."]}}